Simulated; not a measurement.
{"formula": "Gd2(CN2)3", "space_group": "R-3c", "property": "Mössbauer parameters", "of": {"nucleus": "155Gd"}, "method": {"name": "r²SCAN", "program": "dft", "known_error": "In our tests its isomer shifts missed 17 measured ones by 0.02 mm/s on average, of a range of 0.7."}, "notes": ["The parameters are for atoms at rest. Velocities are for the γ ray of 86.5 keV. The coupling is eQVzz, for the ground level's tabulated quadrupole moment Q of +1270 mb (Stone, IAEA, INDC(NDS)-0833, 2021).", "The isomer shift is against a source in SmPd₃, from the density at the nucleus by a straight line that is fitted to the measured shifts of 17 sites. Thirteen of those sites are in closely related silicides, and none is in an oxide. In our tests on three metals, Vzz was 0.4 to 1.6 times the measured one.", "Spin–orbit coupling is left out, which can move the gradients at and beside Gd. In our tests it moved some heavy elements' by next to nothing, and Bi's in Bi₂Se₃ by over half.", "The gradients are those of the magnetic state, whose order, uneven filling of the orbitals or slight distortion can give a site a gradient or an asymmetry that the structure's symmetry forbids.", "The remaining notes are on the crystal's structure and ground state.", "The gap in r²SCAN is typically 20 to 30% too narrow, by our tests.", "r²SCAN can choose the wrong magnetic order, or give one to a crystal that really has none."], "values": {"sites": {"Gd": {"isomer_shift_mm_per_s": 0.49, "quadrupole_coupling_mm_per_s": -0.3, "Vzz_1e21_V_per_m2": -0.69, "asymmetry": 0, "Vzz_axis": "along c"}}}, "structure": {"cell": {"a": 6.569, "c": 29.904}, "sites": [["Gd", "12c", 0, 0, 0.1629], ["C", "18e", 0.2895, 0, 0.25], ["N", "36f", 0.0084, 0.4178, 0.9549]], "relaxed_in": "r²SCAN", "starting_structure": "a guess, made by putting other elements into another crystal's structure, and relaxing or resizing it with learned potentials"}, "ground_state": {"method": "r²SCAN", "program": "dft", "energy_above_hull_meV_per_atom": 22, "magnetic_order": "antiferromagnetic"}, "notes_on_the_results": {"notes": ["No hyperfine field is given, since in our tests at Eu and Gd its contact part was 3 to 8 times the whole measured field.", "The remaining notes are on the crystal's structure and ground state.", "The crystal lies 22 meV per atom above another structure of this formula, one built by analogy with a form of Sm₂C₃N₆, in space group C2/m."]}, "run_times": {"this_property": ["r²SCAN single point with electric field gradients (22 atoms, 108 k-points, spin-polarised): 25 s on 16 vCPUs (AMD EPYC)."]}}